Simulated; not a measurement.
{"formula": "Ac4AgO7", "space_group": "C2/m", "property": "electric field gradients and quadrupole couplings", "method": {"name": "r²SCAN", "program": "dft", "known_error": "In our tests on 74 crystals, 83 quadrupole couplings of various elements lay typically 10% from the measured ones, and within 25% four times in five, though small ones can be far off."}, "notes": ["The gradients are for atoms at rest. Vzz is the tensor's principal value of largest size. A coupling is the size of eQVzz/h, for the isotope's tabulated quadrupole moment Q (Stone, IAEA, INDC(NDS)-0833, 2021). A site's number counts its element's sites in the structure's order.", "We haven't compared a gradient at Ac1 and Ac2 with measurement, so the known error doesn't cover it.", "The values leave out spin–orbit coupling."], "caution": "Some of these results are doubtful; see the notes after them.", "structure": {"cell": {"a": 13.859, "b": 4.275, "c": 9.642, "beta": 133.31}, "sites": [["Ag", "2a", 0, 0, 0], ["Ac", "4i", 0.2521, 0, 0.844], ["Ac", "4i", 0.417, 0, 0.6159], ["O", "2b", 0, 0.5, 0], ["O", "4i", 0.0876, 0, 0.8873], ["O", "4i", 0.2036, 0, 0.5537], ["O", "4i", 0.3653, 0, 0.304]], "relaxed_in": "r²SCAN", "starting_structure": "a calculated one from the Alexandria database"}, "values": {"sites": {"Ag": {"Vzz_1e21_V_per_m2": 16.1, "asymmetry": 0.35}, "Ac1": {"Vzz_1e21_V_per_m2": 19.1, "asymmetry": 0.67}, "Ac2": {"Vzz_1e21_V_per_m2": -22.0, "asymmetry": 0.96}, "O1": {"Vzz_1e21_V_per_m2": 14.0, "asymmetry": 0.17, "Vzz_axis": "along b (towards a neighbouring Ag)", "isotope": "17O", "quadrupole_coupling_size_MHz": 8.68, "highest_NQR_line_MHz": 2.59}, "O2": {"Vzz_1e21_V_per_m2": 8.06, "asymmetry": 0.0, "Vzz_axis": "towards a neighbouring Ag", "isotope": "17O", "quadrupole_coupling_size_MHz": 4.99, "highest_NQR_line_MHz": 1.5}, "O3": {"Vzz_1e21_V_per_m2": 0.82, "asymmetry": 0.12, "Vzz_axis": "at 76° to its shortest bond (to Ac)", "isotope": "17O", "quadrupole_coupling_size_MHz": 0.51, "highest_NQR_line_MHz": 0.153}, "O4": {"Vzz_1e21_V_per_m2": 1.11, "asymmetry": 0.19, "Vzz_axis": "along c", "isotope": "17O", "quadrupole_coupling_size_MHz": 0.687, "highest_NQR_line_MHz": 0.205}}}, "ground_state": {"method": "r²SCAN", "program": "dft", "energy_above_hull_meV_per_atom": 7, "magnetic_order": "none"}, "notes_on_the_results": {"notes": ["By Löwdin's projections, O1's p orbital along the axis of Vzz holds 1.44 electrons, and the two across it 1.73 each on average; O2's p orbital along the axis of Vzz holds 1.52 electrons, and the two across it 1.70 each on average; O4's p orbital along the axis of Vzz holds 1.60 electrons, and the two across it 1.62 each on average. These counts move charge from anions to cations, so they compare only between sites with like neighbours, and to about 0.03 electron. In our tests such counts followed large changes of a gradient, but not always those of about 10%.", "At Ag, Ac1 and Ac2, a coarser mesh of k-points may change the gradient by up to a quarter, or by 0.04 × 10²¹ V/m² where it is small.", "Where the asymmetry is near 1, Vzz's sign and axis say little.", "The remaining notes are on the crystal's structure and ground state.", "The ground state's Fermi level lies about 0.8 eV below a gap of about 1.6 eV, with 1 hole between them for every 12 atoms.", "By the formula's charges, there are holes on its Ag or its anions, which r²SCAN may spread too far. So the real crystal may have moments or a gap, as most other salts with such holes do in our calculations."]}, "run_times": {"this_property": ["r²SCAN single point with electric field gradients, 2 runs (12 atoms): 10 s (432 k-points) and 52 s (900 k-points) on 16 vCPUs.", "r²SCAN single point (12 atoms, 432 k-points): 26 s on 16 vCPUs (Intel Xeon).", "Together these used 23 vCPU-minutes."]}}